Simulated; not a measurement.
{"formula": "Mn9TiO20", "space_group": "C2/m", "property": "electric field gradients and quadrupole couplings", "method": {"name": "r²SCAN+U (U = 1.7 eV on Mn and 1.4 eV on Ti)", "program": "dft", "known_error": "In our tests on 74 crystals, none a known magnet or with a U, 83 quadrupole couplings lay typically 10% from the measured ones, but small ones can be far off, and in four salts with nearly degenerate d orbitals Fe's Mössbauer splittings were mostly 1.6 to 3 times too large."}, "notes": ["The gradients are for atoms at rest. Vzz is the tensor's principal value of largest size. A coupling is the size of eQVzz/h, for the isotope's tabulated quadrupole moment Q (Stone, IAEA, INDC(NDS)-0833, 2021). A site's number counts its element's sites in the structure's order.", "The gradients are those of the magnetic state, whose order, uneven filling of the orbitals or slight distortion can give a site a gradient or an asymmetry that the structure's symmetry forbids. Where it makes a site's atoms differ, the largest is given. An NQR line leaves out the hyperfine field of that order, which would split it.", "The remaining notes are on the crystal's structure and ground state.", "In our tests on oxides, the gap in r²SCAN with a U missed measured ones by 0.5 eV on average, and was about as often too wide as too narrow.", "r²SCAN+U can choose the wrong magnetic order, or give one to a crystal that really has none."], "caution": "The crystal's structure or ground state is in some doubt; see the notes after the results.", "structure": {"cell": {"a": 9.937, "b": 5.705, "c": 23.664, "beta": 97.82}, "sites": [["Mn", "4e", 0.25, 0.25, 0], ["Mn", "4i", 0.2041, 0, 0.1], ["Mn", "4i", 0.1993, 0, 0.6022], ["Mn", "4i", 0.4033, 0, 0.1993], ["Mn", "4i", 0.398, 0, 0.7014], ["Mn", "8j", 0.0505, 0.2498, 0.3978], ["Mn", "8j", 0.1535, 0.2502, 0.1993], ["Ti", "2a", 0, 0, 0], ["Ti", "2c", 0, 0, 0.5], ["O", "4i", 0.0462, 0, 0.6431], ["O", "4i", 0.0748, 0, 0.1525], ["O", "4i", 0.1309, 0, 0.4444], ["O", "4i", 0.1565, 0, 0.9583], ["O", "4i", 0.2503, 0, 0.2403], ["O", "4i", 0.2678, 0, 0.7538], ["O", "4i", 0.3312, 0, 0.0463], ["O", "4i", 0.3526, 0, 0.5611], ["O", "4i", 0.4435, 0, 0.8417], ["O", "4i", 0.4721, 0, 0.3509], ["O", "8j", 0.012, 0.2786, 0.246], ["O", "8j", 0.0921, 0.224, 0.5558], ["O", "8j", 0.1131, 0.2239, 0.0484], ["O", "8j", 0.1921, 0.2789, 0.3511], ["O", "8j", 0.2048, 0.2791, 0.8474]], "relaxed_in": "r²SCAN+U (U = 1.7 eV on Mn and 1.4 eV on Ti)", "starting_structure": "a calculated one from the Materials Project"}, "values": {"sites": {"Mn1": {"Vzz_1e21_V_per_m2": 2.24, "asymmetry": 0.7, "Vzz_axis": "at 71° to its shortest bond (to O)", "isotope": "55Mn", "quadrupole_coupling_size_MHz": 17.9, "highest_NQR_line_MHz": 4.98}, "Mn2": {"Vzz_1e21_V_per_m2": -2.32, "asymmetry": 0.37, "Vzz_axis": "at 50° to its shortest bond (to O)", "isotope": "55Mn", "quadrupole_coupling_size_MHz": 18.5, "highest_NQR_line_MHz": 5.42}, "Mn3": {"Vzz_1e21_V_per_m2": -2.4, "asymmetry": 0.49, "Vzz_axis": "at 48° to its shortest bond (to O)", "isotope": "55Mn", "quadrupole_coupling_size_MHz": 19.2, "highest_NQR_line_MHz": 5.51}, "Mn4": {"Vzz_1e21_V_per_m2": -2.78, "asymmetry": 0.09, "Vzz_axis": "at 49° to its shortest bond (to O)", "isotope": "55Mn", "quadrupole_coupling_size_MHz": 22.2, "highest_NQR_line_MHz": 6.65}, "Mn5": {"Vzz_1e21_V_per_m2": -2.68, "asymmetry": 0.05, "Vzz_axis": "at 49° to its shortest bond (to O)", "isotope": "55Mn", "quadrupole_coupling_size_MHz": 21.3, "highest_NQR_line_MHz": 6.4}, "Mn6": {"Vzz_1e21_V_per_m2": -2.35, "asymmetry": 0.42, "Vzz_axis": "at 47° to its shortest bond (to O)", "isotope": "55Mn", "quadrupole_coupling_size_MHz": 18.7, "highest_NQR_line_MHz": 5.44}, "Mn7": {"Vzz_1e21_V_per_m2": -2.73, "asymmetry": 0.06, "Vzz_axis": "at 49° to its shortest bond (to O)", "isotope": "55Mn", "quadrupole_coupling_size_MHz": 21.8, "highest_NQR_line_MHz": 6.52}, "Ti1": {"Vzz_1e21_V_per_m2": -5.55, "asymmetry": 0.22, "isotope": "49Ti", "quadrupole_coupling_size_MHz": 33.2, "highest_NQR_line_MHz": 7.07}, "Ti2": {"Vzz_1e21_V_per_m2": -6.18, "asymmetry": 0.01, "isotope": "49Ti", "quadrupole_coupling_size_MHz": 36.9, "highest_NQR_line_MHz": 7.91}, "O1": {"Vzz_1e21_V_per_m2": -4.01, "asymmetry": 0.04, "isotope": "17O", "quadrupole_coupling_size_MHz": 2.49, "highest_NQR_line_MHz": 0.745}, "O2": {"Vzz_1e21_V_per_m2": -3.76, "asymmetry": 0.05, "isotope": "17O", "quadrupole_coupling_size_MHz": 2.33, "highest_NQR_line_MHz": 0.698}, "O3": {"Vzz_1e21_V_per_m2": -6.07, "asymmetry": 0.47, "isotope": "17O", "quadrupole_coupling_size_MHz": 3.76, "highest_NQR_line_MHz": 1.08}, "O4": {"Vzz_1e21_V_per_m2": -6.26, "asymmetry": 0.52, "isotope": "17O", "quadrupole_coupling_size_MHz": 3.87, "highest_NQR_line_MHz": 1.11}, "O5": {"Vzz_1e21_V_per_m2": -3.89, "asymmetry": 0.02, "isotope": "17O", "quadrupole_coupling_size_MHz": 2.41, "highest_NQR_line_MHz": 0.723}, "O6": {"Vzz_1e21_V_per_m2": -3.81, "asymmetry": 0.01, "isotope": "17O", "quadrupole_coupling_size_MHz": 2.36, "highest_NQR_line_MHz": 0.708}, "O7": {"Vzz_1e21_V_per_m2": -3.81, "asymmetry": 0.06, "isotope": "17O", "quadrupole_coupling_size_MHz": 2.36, "highest_NQR_line_MHz": 0.707}, "O8": {"Vzz_1e21_V_per_m2": -3.71, "asymmetry": 0.04, "isotope": "17O", "quadrupole_coupling_size_MHz": 2.29, "highest_NQR_line_MHz": 0.688}, "O9": {"Vzz_1e21_V_per_m2": -3.91, "asymmetry": 0.04, "isotope": "17O", "quadrupole_coupling_size_MHz": 2.42, "highest_NQR_line_MHz": 0.727}, "O10": {"Vzz_1e21_V_per_m2": -3.93, "asymmetry": 0.04, "isotope": "17O", "quadrupole_coupling_size_MHz": 2.43, "highest_NQR_line_MHz": 0.729}, "O11": {"Vzz_1e21_V_per_m2": -3.87, "asymmetry": 0.04, "isotope": "17O", "quadrupole_coupling_size_MHz": 2.39, "highest_NQR_line_MHz": 0.718}, "O12": {"Vzz_1e21_V_per_m2": -6.11, "asymmetry": 0.49, "isotope": "17O", "quadrupole_coupling_size_MHz": 3.78, "highest_NQR_line_MHz": 1.09}, "O13": {"Vzz_1e21_V_per_m2": -6.12, "asymmetry": 0.5, "isotope": "17O", "quadrupole_coupling_size_MHz": 3.79, "highest_NQR_line_MHz": 1.09}, "O14": {"Vzz_1e21_V_per_m2": -3.97, "asymmetry": 0.09, "isotope": "17O", "quadrupole_coupling_size_MHz": 2.46, "highest_NQR_line_MHz": 0.736}, "O15": {"Vzz_1e21_V_per_m2": -3.92, "asymmetry": 0.02, "isotope": "17O", "quadrupole_coupling_size_MHz": 2.43, "highest_NQR_line_MHz": 0.728}}}, "ground_state": {"method": "r²SCAN+U", "program": "dft", "energy_above_hull_meV_per_atom": 88, "magnetic_order": "ferromagnetic", "kind_of_order_is_decided_in_this_method": false}, "notes_on_the_results": {"notes": ["By Löwdin's projections, Mn4's d orbitals hold 4.97 electrons, and dxy + dx²−y² − (dxz + dyz)/2 − dz² is −0.01, with z along the axis of Vzz; Mn5's d orbitals hold 4.97 electrons, and dxy + dx²−y² − (dxz + dyz)/2 − dz² is −0.01, with z along the axis of Vzz; Mn7's d orbitals hold 4.97 electrons, and dxy + dx²−y² − (dxz + dyz)/2 − dz² is −0.01, with z along the axis of Vzz. These counts move charge from anions to cations, so they compare only between sites with like neighbours, and to about 0.03 electron. A positive imbalance makes Vzz more positive, but uneven p orbitals, which aren't counted, often outweigh it.", "The remaining notes are on the crystal's structure and ground state.", "The magnetic order is undecided, since the lowest states are too close to rank with confidence."]}, "run_times": {"this_property": ["r²SCAN+U single point with electric field gradients (60 atoms, 98 k-points, spin-polarised): 6.0 min on 16 vCPUs (Intel Xeon).", "r²SCAN+U single point (60 atoms, 98 k-points, spin-polarised): 7.5 min on 16 vCPUs (Intel Xeon).", "Together these used 3.6 vCPU-hours."]}}